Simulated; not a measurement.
{"formula": "CuC2N3", "space_group": "Cmcm", "property": "point defect", "of": {"defect": "N vacancy", "site": ["N", "4c", 0, 0.2846, 0.25]}, "method": {"name": "HSE06 supercell at one k-point, with the atoms held where r²SCAN+rVV10 left them after a search in PBEsol, and corrected for its size", "program": "VASP 6.6.1, with our DFT code for the band gap and the permittivities, and pydefect 0.10.1 for the correction", "known_error": "Seven anion vacancies' levels were 0.5 eV from measured ones on average."}, "notes": ["Charges from +3 to −1 were calculated, in a supercell of 108 atoms whose images lie 10.1 Å apart. There, at one mean-value k-point, away from Γ, VASP relaxed 14 defect structures with PBEsol, and then, with r²SCAN+rVV10, the best at each charge that the defect held. A relaxation stops, often at its first step in the second functional, once it is predicted to gain under 4 meV more in the first or 8 meV in the second, and that gain is counted. One that runs out of steps may have up to 50 meV left. The size correction (after Kumagai and Oba) uses a static permittivity of 4.1 to 8.4 by axis. Of two sites it is on the one that is lowest at a charge of +3, by 0.44 eV in PBEsol. Its other charges were started only there, and on another site its levels may differ.", "The remaining notes are on the crystal's structure and ground state.", "The gap in r²SCAN+rVV10 is typically 20 to 30% too narrow, by our tests."], "caution": "Some of these results are doubtful; see the notes after them.", "values": {"host_band_gap_eV": 3.4, "stable_charges": [1, 0, -1], "transition_levels": [{"charges": "+1/0", "above_valence_band_eV": 1.78, "below_conduction_band_eV": 1.62}, {"charges": "0/-1", "above_valence_band_eV": 2.6, "below_conduction_band_eV": 0.8}]}, "structure": {"cell": {"a": 3.37, "b": 5.791, "c": 15.611}, "sites": [["Cu", "4a", 0, 0, 0], ["C", "8f", 0, 0.1842, 0.1767], ["N", "4c", 0, 0.2846, 0.25], ["N", "8f", 0, 0.1197, 0.1059]], "relaxed_in": "r²SCAN+rVV10", "starting_structure": "a calculated one from the Materials Cloud three-dimensional crystals database, as copied in the data set Massive Atomic Diversity"}, "ground_state": {"method": "r²SCAN+rVV10", "program": "our DFT code", "energy_above_hull_meV_per_atom": 346, "magnetic_order": "none"}, "notes_on_the_results": {"notes": ["VASP then ran HSE06 on three of the defect's structures and on the perfect cell, with the atoms held. Those are the states that were stable in r²SCAN or might become so, and the hybrid hasn't tested any other charge. The valence-band top is the perfect cell's highest level, moved by r²SCAN's step from its k-point to the true top, and the gap of 3.4 eV is HSE06's by our DFT code.", "As the Fermi level rises through the gap, the defect's charge goes from +1 to 0, then −1. (+1/0) lies 1.78 eV above the valence-band top and 1.62 eV below the conduction-band bottom. (0/−1) lies 2.60 eV above the valence-band top and 0.80 eV below the conduction-band bottom.", "Counting from the valence-band top, the study from r²SCAN+rVV10's energies, in the same gap, has (+1/0) at 1.78 eV; (0/−1) at 2.47 eV.", "At a charge of +1, its 2 nearest C (at first 1.28 Å away) move by under 0.05 Å on average. At a charge of 0, with one unpaired electron and 65% of the atoms' spin on two N, its 2 nearest C (at first 1.28 Å away) move about 0.15 Å inwards. At a charge of −1, its 2 nearest C (at first 1.28 Å away) move about 0.25 Å outwards.", "At a charge of +1, HSE06 leaves a force of 1.1 eV/Å, net of any in the perfect cell, on an atom, so that state might gain up to some tenths of an eV by relaxing.", "HSE06 often makes so wide a gap too narrow, by a few tenths of an eV or, in the widest, by over 2 eV, so levels may lie further from one edge or both than is given, and one just inside the true gap may be missed."]}, "run_times": {"this_property": ["Our DFT code, r²SCAN single point, 2 runs (12 atoms): 7 s (288 k-points) and 9 s (60 k-points) on 4 vCPUs.", "Our DFT code, r²SCAN single point with band energies, 3 runs (12 atoms): from 5 s (60 k-points, bands at 12 k-points) to 13 s (60 k-points, bands at 106 k-points) on 4 vCPUs (Intel Xeon 6975P-C), summing to 28 s.", "Our DFT code, HSE06 single point with band energies (12 atoms, 60 k-points, bands at 2 k-points): 10 min on 16 vCPUs (AMD EPYC).", "Our DFT code, r²SCAN DFPT Γ-point phonons, permittivity and Born charges with their ground state (12 atoms, 128 k-points, further k-points of its own for the field's response): 2.3 min on 4 vCPUs (Intel Xeon Platinum 8488C).", "pydefect, finite-size charge corrections, 16 runs: 2 to 3 s each on 4 vCPUs, summing to 43 s.", "Its runs, timed or not, include those on the perfect crystal, and the semilocal search for the defect's structures."]}}